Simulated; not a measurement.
{"formula": "Sr2GeS4", "space_group": "P2_1/m", "property": "Bader charges", "method": {"name": "r²SCAN+rVV10, with Bader's analysis of the density", "program": "our DFT code", "known_error": "In our tests on over 100 crystals, our DFT code's and VASP's mean charges of an element differed by 0.01 e in the median, and by about 0.3 e at most, in perchlorates, where our DFT code's match a calculation with all the electrons."}, "notes": ["A Bader charge is not an oxidation state: in a salt it's usually smaller, and in an alloy it also counts how the atoms share the space.", "Our own script averages the atoms' charges, and gives any maximum of the density on a bond between two like atoms of a non-metal or metalloid to those atoms.", "The remaining notes are on the crystal's structure and ground state.", "The gap in r²SCAN+rVV10 is typically 20 to 30% too narrow, by our tests."], "values": {"mean_charges_e": {"Sr": 1.57, "Ge": 1.41, "S": -1.14}, "mean_basin_volumes_Å3": {"Sr": 19.0, "Ge": 12.1, "S": 31.0}}, "structure": {"cell": {"a": 6.69, "b": 6.666, "c": 8.205, "beta": 108.2}, "sites": [["Sr", "2e", 0.2214, 0.25, 0.0534], ["Sr", "2e", 0.267, 0.25, 0.5676], ["Ge", "2e", 0.7745, 0.25, 0.2003], ["S", "2e", 0.5814, 0.25, 0.375], ["S", "2e", 0.5991, 0.25, 0.9236], ["S", "4f", 0.0048, 0.0048, 0.7396]], "relaxed_in": "r²SCAN+rVV10", "starting_structure": "a calculated one from the Materials Project"}, "ground_state": {"method": "r²SCAN+rVV10", "program": "our DFT code", "energy_above_hull_meV_per_atom": 0, "magnetic_order": "none"}, "run_times": {"this_property": ["Our DFT code, r²SCAN+rVV10 single point with Bader charges (14 atoms, 120 k-points): 6 s on 16 vCPUs (AMD EPYC)."]}}